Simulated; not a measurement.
{"series": "Crystals of W with 2 ligands bound by 6 C", "what_changes": "the ligands, or the crystal's form", "about": "These values are gathered from the members' own records, and the series may have further members that aren't given here. A pair of members is compared in the methods that have both. The methods disagree on it if two put it in opposite orders, each by more than any stated margin, and it's otherwise too close to tell if one is within that margin. Signs are counted likewise. A percentage is null where the mean size is within the margin. Agreement between methods doesn't show that they're right.", "quantities": [{"quantity": "the static energy of sublimation, in kJ/mol", "methods_and_checks": ["Plane-wave PAW DFT in VASP 6.6.1, at 520 eV, without spin–orbit coupling. rev-vdW-DF2 relaxed the crystal, with its cell and in its starting symmetry unless a mode at Γ proved clearly unstable, and the free molecule. r²SCAN-D4, r²SCAN+rVV10 and, in all but the dearest crystals, PBE0-D4 are single points on those structures. The compound is taken to stay this crystal and to evaporate whole: melting, other crystal forms, the loss of a ligand and decomposition weren't calculated, so a value doesn't show that it can be sublimed. In a check against measurements, rev-vdW-DF2 met our marks for enthalpies and temperatures, but missed our mark for changes between like compounds. They're mostly halides, carbonyls, cyclopentadienyls and β-diketonates, with no amide or alkoxide. Some vibrations, single points and gases' shapes were redone after its first scores. On 69 measured crystals the enthalpy's mean error was 13% in rev-vdW-DF2, 13% in r²SCAN-D4, 19% in r²SCAN+rVV10 and 11% in PBE0-D4, with biases of +8%, +3%, +17% and +3%. Part of that is the measurements', as two of one compound differ by 13% on average, in the 39 that have several. In rev-vdW-DF2 the change between 92 like pairs was off by 14 kJ/mol (81% of its mean size), with the right sign in 40 of the 53 changes of 10 kJ/mol or more. On 29, the kelvins at which a measured pressure is reached were off by 8%, 12%, 8% and 12%, in that order of methods, and the pressures by a mean 1.0, 1.6, 1.0 and 1.7 powers of ten. For the 16 metal-organics, hypothetical packings included, log10 of the calculated pressure over the measured one averaged +1.2, +1.9, +0.1 and +2.4, and 9 M(acac)3's entropies of sublimation were 12 to 20% too high, which r²SCAN+rVV10's high enthalpies offset. Hypothetical packings were off by 24% in 25 enthalpies and 15% in 6 temperatures, in rev-vdW-DF2. The worst temperature, ZrBr4's, was off by -44%."], "members": [{"member": "W(C6H6)2 (C6H6 is c1ccccc1) in Pa-3, hypothetical, packed as its analogue in COD 1505734", "note": "The crystal wasn't fully relaxed, and has a force of 0.02 eV/Å.", "rev-vdW-DF2": 101.2, "r²SCAN-D4": 92.9, "r²SCAN+rVV10": 108.1, "PBE0-D4": 89.8}, {"member": "W(C9H14Si)2 (C9H14Si is C[Si](C)(C)c1ccccc1) in P2_12_12_1, hypothetical, packed as its analogue in COD 2211547", "rev-vdW-DF2": 128.4, "r²SCAN-D4": 115.1, "r²SCAN+rVV10": 132.1, "PBE0-D4": 114.9}], "agreement": {"margin": 2.0, "all methods": {"on_each_member's_sign": {"agree": 2, "disagree": 0}, "on_each_pair's_order": {"agree": 1, "disagree": 0}}, "r²SCAN-D4 against rev-vdW-DF2": {"on_each_member's_sign": {"agree": 2, "disagree": 0}, "on_each_pair's_order": {"agree": 1, "disagree": 0}, "mean_difference": -10.8, "mean_absolute_difference_as_percent_of_the_mean_size": 9.4, "mean_absolute_difference_in_changes_between_members_as_percent_of_their_mean_size": 18.4}, "r²SCAN+rVV10 against rev-vdW-DF2": {"on_each_member's_sign": {"agree": 2, "disagree": 0}, "on_each_pair's_order": {"agree": 1, "disagree": 0}, "mean_difference": 5.3, "mean_absolute_difference_as_percent_of_the_mean_size": 4.6, "mean_absolute_difference_in_changes_between_members_as_percent_of_their_mean_size": 11.8}, "PBE0-D4 against rev-vdW-DF2": {"on_each_member's_sign": {"agree": 2, "disagree": 0}, "on_each_pair's_order": {"agree": 1, "disagree": 0}, "mean_difference": -12.5, "mean_absolute_difference_as_percent_of_the_mean_size": 10.8, "mean_absolute_difference_in_changes_between_members_as_percent_of_their_mean_size": 7.7}}}]}